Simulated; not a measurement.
{"formula": "RbLi3Te2", "space_group": "C2/m", "property": "refractive index and optical absorption", "method": {"name": "r²SCAN+rVV10 by independent particles, moved to HSE06's gap, without excitons, local fields, phonons or spin–orbit coupling", "program": "dft", "known_error": "In our tests on 54 crystals with direct gaps over 1.2 eV, it missed the refractive index measured below the gap by 3% on average, while Abbe numbers were about a quarter too high, and absorption near the edge was often only half the measured."}, "notes": ["If p, d or f levels of Te form a band edge, spin–orbit coupling mixes them, which can brighten a weak or forbidden transition, though not one that parity forbids, and can shrink the spread between polarisations.", "The onsets share the error of HSE06's gap. In our tests on 150 semiconductors to which it gave 1 to 4 eV, HSE06 missed the measured gap by 0.3 eV on average, and was up to about 1 eV too narrow in ionic ones.", "Coordinates of k are in the reciprocal axes of the conventional cell.", "The remaining notes are on the crystal's structure and ground state.", "The gap in r²SCAN+rVV10 is typically 20 to 30% too narrow, by our tests.", "With spin–orbit coupling a gap in r²SCAN+rVV10 is usually too narrow, so it needn't be nearer the real one than the gap without."], "caution": "Some of these results are doubtful; see the notes after them.", "structure": {"cell": {"a": 17.888, "b": 4.656, "c": 8.915, "beta": 114.41}, "sites": [["Rb", "4i", 0.1302, 0, 0.0418], ["Li", "4i", 0.0657, 0, 0.401], ["Li", "4i", 0.3091, 0, 0.5333], ["Li", "4i", 0.4031, 0, 0.3653], ["Te", "4i", 0.2016, 0, 0.6826], ["Te", "4i", 0.4761, 0, 0.7427]], "relaxed_in": "r²SCAN+rVV10", "starting_structure": "a calculated one, made by putting other elements into a structure from the Materials Project or the Crystallography Open Database and relaxing it with the learned potential PET-OMat"}, "values": {"refractive_index_at_long_wavelengths": 2.13, "electronic_permittivity": 4.55, "refractive_index_at_589_nm": 2.26, "refractive_index_at_589_nm_by_polarisation": {"nearly perpendicular to the bc plane": 2.25, "along b": 2.26, "at 6° from c": 2.27}, "birefringence_at_long_wavelengths": 0.014, "birefringence_at_589_nm": 0.021, "abbe_number": 12, "onset_of_direct_absorption_at_1_per_μm_eV": 3.34, "onset_above_band_gap_eV": 0.13, "onset_of_direct_absorption_at_10_per_μm_eV": 3.85, "direct_absorption_at_589_nm_per_μm": 0, "efficiency_of_an_ideal_solar_cell_0.5_μm_thick_by_direct_absorption_percent": 1.9}, "ground_state": {"method": "r²SCAN+rVV10", "program": "dft", "energy_above_hull_meV_per_atom": 39, "magnetic_order": "none"}, "notes_on_the_results": {"notes": ["Every transition is moved up by 0.26 eV, which makes the least direct gap 3.29 eV, as in HSE06. The band gap in HSE06 is 3.21 eV, and without phonons nothing is absorbed between the two.", "The transition across r²SCAN+rVV10's least direct gap, at a point near k = (1, 0.4, 0), is weak: its Kane energy 2|p|²/m is 0.07 eV, as a mean over polarisations. The first transition at that point whose mean Kane energy is 1 eV or more lies 1.26 eV higher.", "Some polarisation reaches 1 per μm at 3.30 eV, and at 3.49 eV all of them do, a spread of 0.19 eV. The first polarisation lies perpendicular to the ab plane and the last nearly perpendicular to the bc plane, 74° apart.", "Up to 10 eV, the mean ε₂, smoothed by 0.1 eV, has a peak of 8.7 at 5.1 eV.", "Spin–orbit coupling, which is left out, narrows the least direct gap by 0.19 eV, and may move the onsets by as much."]}, "run_times": {"this_property": ["HSE06 single point with band energies (12 atoms, 36 k-points, bands at 9 k-points): 28 s on 16 vCPUs (Intel Xeon).", "r²SCAN+rVV10 single point with independent-particle optics (12 atoms, 60 k-points, 30-point k-mesh for the optics, 111 bands, k·p interpolation between the k-points): 75 s on 4 vCPUs (Intel Xeon).", "r²SCAN+rVV10 single point with independent-particle optics (12 atoms, 60 k-points, 1 k-point for the optics, 26 empty bands): 55 s on 4 vCPUs (Intel Xeon).", "Together these used 16 vCPU-minutes."]}}